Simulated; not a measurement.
{"subject": "Diffusion of P as an interstitial, or on a site beside an interstitial Ge atom, at charge +1, along the Σ3 (112)[1-10] symmetric tilt boundary of Ge (diamond)", "series": ["Interstitials diffusing along the Σ3 (112)[1-10] symmetric tilt boundary of Ge (diamond), in which the moving element or its charge changes", "Diffusion of P as an interstitial, or on a site beside an interstitial Ge atom, at charge +1, along grain boundaries of Ge (diamond), in which the boundary changes"], "method": "Plane-wave PAW r²SCAN, at a cutoff of 360 eV, with no spin–orbit coupling, zero-point energy, tunnelling or entropy. The periodic cell has 208 sites and one defect, 10.6 Å from its images. Its size is fixed, as are the atoms at its second boundary, 15.5 Å away. The perfect crystal's cell has 216 sites, and meshes that are about as dense. A learned potential proposed the defect's forms and the hops between them, some of several atoms at once, within about 4.5 Å of the boundary. An optimiser of ours then relaxed on r²SCAN's forces the forms that might be lowest, and the forms and saddles of the lowest routes, aiming at 0.03 eV/Å, on 3 k-points and with a Gaussian smearing of 0.01 eV. Those runs had no spin. For some lesser hop it found only a path that stays under the route's top, and no saddle. Hops in which atoms pass from site to site in a ring round the cell were left out. Each relaxed hop was traced from end to end, in steps that move no atom by more than about 0.7 Å, so a short one may have no points but its ends and its top. No frequencies were calculated. Each energy is a single point on 3 k-points, with a search for lower electronic states, extrapolated from a smearing of 0.01 eV. In the hybrids that search is the program's lighter one. The other methods are such single points on r²SCAN's deciding structures, on 3 k-points, scaled to their own volume of Ge: HSE06 (300 eV, lengths × 1.0015), DD-PBE0 (300 eV, lengths × 1.0113) and PBEsol (300 eV, lengths × 0.9995). Lengths, charges and moments are r²SCAN's. DD-PBE0 is a dielectric-dependent hybrid, whose share of exact exchange, 0.057, is one over r²SCAN's electronic permittivity of the host. The cell's charge is fixed, on a uniform background, with no correction for its images. Levels are means over the k-points, counted from the perfect crystal's valence edge. One with little share near the defect is the host's. The cell's charge bends the bands, and so shifts them by tenths of an eV or more. A route is a chain of hops that carries P on without end, at least partly along the named direction, and its migration barrier is its highest point over that defect's lowest form. A guest and its vacancy or extra atom travel together, within about half the cell's width, so routes on which they part are left out. Each migration barrier counts from the lowest state in its own cell, so where the boundary binds the mover it can have a higher one than the crystal and still carry more.", "known_errors": "In random cases with a gap, a second search, twice as hard and on another potential, changed the easiest direction's value by 0.14 eV on average (10% of the mean value), and by over 0.1 eV in 2 of 12, and the other direction's by 0.05 eV on average (3% of the mean value), and by over 0.1 eV in 1 of 10. In tests, mostly of metals' grain boundaries, a new search in a cell of about twice the area changed the easiest direction's value by 0.15 eV on average (8% of the mean value), and by over 0.1 eV in 7 of 12, and the other direction's by 0.13 eV on average (6% of the mean value), and by over 0.1 eV in 3 of 11. One ordered boundary or interface at 0 K isn't a real one, which is more disordered and has many routes.", "lab_check": "Too few measurements could be compared to pass or fail our migration barriers in semiconductors. The mean error of r²SCAN was 1.39 eV for 5 activation energies of guests in polycrystalline Si, two of them of one guest (51% of their size, with 4 of ours too low). A dopant's measured one includes the cost of forming the defect that carries it, which a migration barrier doesn't. Counted instead from the dopant on its site, as we did only afterwards, As's two values are 30 and 33% too low.", "clean_boundary": {"method": "r²SCAN", "crystal": "diamond", "sigma": 3, "disorientation_deg": 60.0, "energy_J_m2": 0.376, "excess_volume_A": 0.42, "work_of_separation_J_m2": 2.02, "roomiest_hole_radius_A": 3.22, "roomiest_hole_radius_in_the_bulk_A": 2.46, "repeat_in_coincidence_cells": 2, "found_by": "A search of 8,537 trials on interatomic potentials, ranked by the learned PET-MAD, varied the grains' slide, the boundary's number of atoms and its repeat, at the crystal's composition. r²SCAN relaxed the lowest candidates, and this is the lowest of those that ended soundly, or the simplest that ties with it.", "potential's_drop_across_each_grain_of_this_cell_V": 0.06}, "gap_of_the_perfect_crystal_eV": {"r²SCAN": 0.35, "HSE06": 0.7, "DD-PBE0": 0.0, "PBEsol": 0.0}, "in_the_perfect_crystal": [{"defect": "P as an interstitial, or on a site beside an interstitial Ge atom", "searched": {"PET-MAD": {"starts": 124, "forms": 23, "paths": 361}, "r²SCAN": {"forms": 13, "paths": 7}}, "forms": [{"form": "A", "P": {"neighbours_A": {"Ge": [2.21, 2.34, 2.34]}, "next_atom_beyond_those_A": 2.98, "Voronoi_volume_A3": 20.3, "from_the_nearest_Ge_site_A": 1.51, "Bader_charge_e": -0.67}, "host_atoms_well_off_their_sites": 1, "levels": {"r²SCAN": {"highest_filled": {"eV": -0.22, "share_near_the_defect": 0.02}, "lowest_empty": {"eV": 0.36, "share_near_the_defect": 0.48}}, "HSE06": {"highest_filled": {"eV": -0.22, "share_near_the_defect": 0.02}, "lowest_empty": {"eV": 0.66, "share_near_the_defect": 0.47}}}, "over_the_lowest_form_eV": {"r²SCAN": 0.0}}], "main_hops": [{"hop": 1, "between_forms": ["A", "A"], "atoms_that_move_A": [["P", 3.62], ["Ge", 0.86]], "P_at_the_top": {"neighbours_A": {"Ge": [2.29, 2.31, 2.46]}, "next_atom_beyond_those_A": 2.8, "Voronoi_volume_A3": 21.7, "Bader_charge_e": -0.64}, "levels": {"r²SCAN": {"highest_filled": {"eV": -0.22, "share_near_the_defect": 0.05}, "lowest_empty": {"eV": 0.14, "share_near_the_defect": 0.51}}, "HSE06": {"highest_filled": {"eV": -0.21, "share_near_the_defect": 0.05}, "lowest_empty": {"eV": 0.43, "share_near_the_defect": 0.51}}}, "top_over_its_two_ends_eV": {"r²SCAN": [0.38, 0.38]}, "top_over_the_lowest_form_eV": {"r²SCAN": 0.38}}], "lowest_route_in_any_direction": {"hops_in_a_repeat": 6, "repeat_A": 12.03, "highest_hop": 1, "migration_barrier_eV": {"r²SCAN": 0.38, "HSE06": 0.38, "DD-PBE0": 0.3, "PBEsol": 0.23}}}], "at_the_boundary": [{"defect": "P as an interstitial, or on a site beside an interstitial Ge atom", "searched": {"PET-MAD": {"starts": 383, "forms": 215, "paths": 219}, "r²SCAN": {"forms": 39, "paths": 25, "further_tops_looked_at": 40}}, "forms": [{"form": "A", "P": {"height_A": 1.13, "neighbours_A": {"Ge": [2.26, 2.35, 2.44]}, "next_atom_beyond_those_A": 3.5, "Voronoi_volume_A3": 29.0, "from_the_nearest_Ge_site_A": 1.79, "Bader_charge_e": -0.56}, "levels": {"r²SCAN": {"highest_filled": {"eV": -0.47, "share_near_the_defect": 0.02}, "lowest_empty": {"eV": 0.22, "share_near_the_defect": 0.39}}, "HSE06": {"highest_filled": {"eV": -0.46, "share_near_the_defect": 0.01}, "lowest_empty": {"eV": 0.51, "share_near_the_defect": 0.39}}}, "over_the_lowest_form_eV": {"r²SCAN": 0.0}}, {"form": "B", "P": {"height_A": 1.12, "neighbours_A": {"Ge": [2.26, 2.35, 2.43]}, "next_atom_beyond_those_A": 3.5, "Voronoi_volume_A3": 29.0, "from_the_nearest_Ge_site_A": 1.8, "Bader_charge_e": -0.56}, "levels": {"r²SCAN": {"highest_filled": {"eV": -0.47, "share_near_the_defect": 0.02}, "lowest_empty": {"eV": 0.21, "share_near_the_defect": 0.41}}, "HSE06": {"highest_filled": {"eV": -0.46, "share_near_the_defect": 0.01}, "lowest_empty": {"eV": 0.5, "share_near_the_defect": 0.4}}}, "over_the_lowest_form_eV": {"r²SCAN": 0.03}}, {"form": "C", "P": {"height_A": 1.13, "neighbours_A": {"Ge": [2.27, 2.39, 2.4]}, "next_atom_beyond_those_A": 3.23, "Voronoi_volume_A3": 28.2, "from_the_nearest_Ge_site_A": 1.87, "Bader_charge_e": -0.54}, "levels": {"r²SCAN": {"highest_filled": {"eV": -0.48, "share_near_the_defect": 0.01}, "lowest_empty": {"eV": 0.29, "share_near_the_defect": 0.36}}}, "over_the_lowest_form_eV": {"r²SCAN": 0.08}}, {"form": "D", "P": {"height_A": 2.42, "neighbours_A": {"Ge": [2.25, 2.25]}, "next_atom_beyond_those_A": 3.3, "Voronoi_volume_A3": 28.6, "from_the_nearest_Ge_site_A": 1.82, "Bader_charge_e": -0.51, "moment_muB": 0.53}, "levels": {"r²SCAN": {"highest_filled": {"eV": -0.45, "share_near_the_defect": 0.12}, "lowest_empty": {"eV": 0.31, "share_near_the_defect": 0.48}, "cell_moment_muB": 0.75}}, "over_the_lowest_form_eV": {"r²SCAN": 0.21}}, {"form": "E", "P": {"height_A": 2.17, "neighbours_A": {"Ge": [2.24, 2.37, 2.4]}, "next_atom_beyond_those_A": 3.36, "Voronoi_volume_A3": 22.4, "from_the_nearest_Ge_site_A": 1.28, "Bader_charge_e": -0.63}, "host_atoms_well_off_their_sites": 1, "levels": {"r²SCAN": {"highest_filled": {"eV": -0.48, "share_near_the_defect": 0.01}, "lowest_empty": {"eV": 0.03, "share_near_the_defect": 0.42}}}, "over_the_lowest_form_eV": {"r²SCAN": 0.4}}, {"form": "F", "P": {"height_A": 0.14, "neighbours_A": {"Ge": [2.2, 2.32, 2.45]}, "next_atom_beyond_those_A": 3.0, "Voronoi_volume_A3": 24.7, "from_the_nearest_Ge_site_A": 1.45, "Bader_charge_e": -0.59}, "host_atoms_well_off_their_sites": 1, "levels": {"r²SCAN": {"highest_filled": {"eV": -0.47, "share_near_the_defect": 0.01}, "lowest_empty": {"eV": 0.25, "share_near_the_defect": 0.47}}}, "over_the_lowest_form_eV": {"r²SCAN": 0.85}}, {"form": "G", "P": {"height_A": 0.28, "neighbours_A": {"Ge": [2.22, 2.34, 2.35]}, "next_atom_beyond_those_A": 2.9, "Voronoi_volume_A3": 20.9, "from_the_nearest_Ge_site_A": 1.19, "Bader_charge_e": -0.71}, "host_atoms_well_off_their_sites": 1, "levels": {"r²SCAN": {"highest_filled": {"eV": -0.47, "share_near_the_defect": 0.06}, "lowest_empty": {"eV": 0.06, "share_near_the_defect": 0.49}}}, "over_the_lowest_form_eV": {"r²SCAN": 0.91}}], "main_hops": [{"hop": 1, "between_forms": ["one that isn't listed", "one that isn't listed"], "atoms_that_move_A": [["P", 2.68], ["Ge", 1.7]], "P_at_the_top": {"height_A": 2.34, "neighbours_A": {"Ge": [2.2, 2.26]}, "next_atom_beyond_those_A": 3.07, "Voronoi_volume_A3": 26.2, "Bader_charge_e": -0.55, "moment_muB": 0.4}, "levels": {"r²SCAN": {"highest_filled": {"eV": -0.31, "share_near_the_defect": 0.52}, "lowest_empty": {"eV": 0.31, "share_near_the_defect": 0.57}, "cell_moment_muB": 0.68}, "HSE06": {"highest_filled": {"eV": -0.45, "share_near_the_defect": 0.04}, "lowest_empty": {"eV": -0.07, "share_near_the_defect": 0.59}}}, "top_over_the_lowest_form_eV": {"r²SCAN": 0.89}}, {"hop": 2, "between_forms": ["E", "D"], "atoms_that_move_A": [["P", 2.29], ["Ge", 1.0]], "P_at_the_top": {"height_A": 2.33, "neighbours_A": {"Ge": [2.2, 2.27]}, "next_atom_beyond_those_A": 3.0, "Voronoi_volume_A3": 26.2, "Bader_charge_e": -0.5}, "levels": {"r²SCAN": {"highest_filled": {"eV": -0.46, "share_near_the_defect": 0.05}, "lowest_empty": {"eV": -0.22, "share_near_the_defect": 0.56}}, "HSE06": {"highest_filled": {"eV": -0.45, "share_near_the_defect": 0.04}, "lowest_empty": {"eV": 0.02, "share_near_the_defect": 0.59}}}, "top_over_its_two_ends_eV": {"r²SCAN": [0.55, 0.74]}, "top_over_the_lowest_form_eV": {"r²SCAN": 0.95}}, {"hop": 3, "between_forms": ["F", "G"], "atoms_that_move_A": [["P", 3.35], ["Ge", 1.33], ["Ge", 0.85]], "P_at_the_top": {"height_A": 0.09, "neighbours_A": {"Ge": [2.31, 2.32, 2.46, 2.63, 2.76, 2.82]}, "next_atom_beyond_those_A": 3.72, "Voronoi_volume_A3": 21.4, "Bader_charge_e": -0.55}, "levels": {"r²SCAN": {"highest_filled": {"eV": -0.45, "share_near_the_defect": 0.1}, "lowest_empty": {"eV": 0.37, "share_near_the_defect": 0.48}}, "HSE06": {"highest_filled": {"eV": -0.45, "share_near_the_defect": 0.09}, "lowest_empty": {"eV": 0.65, "share_near_the_defect": 0.48}}}, "top_over_its_two_ends_eV": {"r²SCAN": [0.56, 0.51]}, "top_over_the_lowest_form_eV": {"r²SCAN": 1.42}}], "lowest_route_along_[1-10]": {"hops_in_a_repeat": 6, "repeat_A": {"[1-10]": 8.03, "[11-1]": 0.0}, "highest_hop": 2, "migration_barrier_eV": {"r²SCAN": 0.95, "HSE06": 0.99, "DD-PBE0": 0.84, "PBEsol": 0.81}}, "lowest_route_along_[11-1]": {"hops_in_a_repeat": 7, "repeat_A": {"[1-10]": 4.01, "[11-1]": 9.83}, "highest_hop": 3, "migration_barrier_eV": {"r²SCAN": 1.42, "HSE06": 1.41, "DD-PBE0": 1.15, "PBEsol": 1.05}}}], "result": {"in the perfect crystal": {"migration_barrier_eV": {"r²SCAN": 0.38, "HSE06": 0.38, "DD-PBE0": 0.3, "PBEsol": 0.23}}, "along [1-10]": {"migration_barrier_eV": {"r²SCAN": 0.95, "HSE06": 0.99, "DD-PBE0": 0.84, "PBEsol": 0.81}}, "along [11-1]": {"migration_barrier_eV": {"r²SCAN": 1.42, "HSE06": 1.41, "DD-PBE0": 1.15, "PBEsol": 1.05}}, "easiest_direction_less_the_perfect_crystal_eV": {"r²SCAN": 0.57, "HSE06": 0.61, "DD-PBE0": 0.54, "PBEsol": 0.58}, "agreement": "The methods agree on the sign. In r²SCAN, HSE06, DD-PBE0 and PBEsol the migration barrier is higher along the boundary. They span 0.07 eV, or 11% of the largest. A charged cell gives no segregation energy, so this doesn't say whether the boundary carries more or less than the crystal. A barrier can be higher only because the defect is bound.", "log10_rates": {"about": "The common logarithm of (kT/h) exp(−E/kT), per second, with that migration barrier as E. The prefactor is assumed, and entropies and correlation are left out, so it may be off by a few powers of ten. It's for a defect that is already there.", "at_400_C": {"easiest direction": {"r²SCAN": 6.0, "HSE06": 5.7, "DD-PBE0": 6.9, "PBEsol": 7.1, "spread": 1.4}, "perfect crystal": {"r²SCAN": 10.3, "HSE06": 10.3, "DD-PBE0": 10.9, "PBEsol": 11.4, "spread": 1.1}}, "at_800_C": {"easiest direction": {"r²SCAN": 8.9, "HSE06": 8.7, "DD-PBE0": 9.4, "PBEsol": 9.5, "spread": 0.8}, "perfect crystal": {"r²SCAN": 11.6, "HSE06": 11.6, "DD-PBE0": 11.9, "PBEsol": 12.3, "spread": 0.7}}}}, "structures": {"of": "P as an interstitial, or on a site beside an interstitial Ge atom, at the boundary, relaxed in r²SCAN", "cell_A": [[12.042, 9.8323, 0.0], [-4.014, 9.8323, 0.0], [0.0, 0.0, 30.9745]], "boundary_at_z_A": 15.49, "symbols": "Ge Ge Ge Ge Ge Ge Ge Ge Ge Ge Ge Ge Ge Ge Ge Ge Ge Ge Ge Ge Ge Ge Ge Ge Ge Ge Ge Ge Ge Ge Ge Ge Ge Ge Ge Ge Ge Ge Ge Ge Ge Ge Ge Ge Ge Ge Ge Ge Ge Ge Ge Ge Ge Ge Ge Ge Ge Ge Ge Ge Ge Ge Ge Ge Ge Ge Ge Ge Ge Ge Ge Ge Ge Ge Ge Ge Ge Ge Ge Ge Ge Ge Ge Ge Ge Ge Ge Ge Ge Ge Ge Ge Ge Ge Ge Ge Ge Ge Ge Ge Ge Ge Ge Ge Ge Ge Ge Ge Ge Ge Ge Ge Ge Ge Ge Ge Ge Ge Ge Ge Ge Ge Ge Ge Ge Ge Ge Ge Ge Ge Ge Ge Ge Ge Ge Ge Ge Ge Ge Ge Ge Ge Ge Ge Ge Ge Ge Ge Ge Ge Ge Ge Ge Ge Ge Ge Ge Ge Ge Ge Ge Ge Ge Ge Ge Ge Ge Ge Ge Ge Ge Ge Ge Ge Ge Ge Ge Ge Ge Ge Ge Ge Ge Ge Ge Ge Ge Ge Ge Ge Ge Ge Ge Ge Ge Ge Ge Ge Ge Ge Ge Ge Ge Ge Ge Ge Ge Ge P", "lowest_form_A": [[2.11, 4.13, 0.4], [5.92, 4.13, 0.4], [8.03, 5.41, 0.81], [4.01, 5.64, 0.85], [2.73, 3.13, 29.17], [5.3, 3.13, 29.17], [8.03, 7.43, 30.36], [4.01, 7.59, 30.38], [6.07, 8.9, 30.78], [9.99, 8.9, 30.78], [6.13, 13.96, 0.4], [9.93, 13.96, 0.4], [12.04, 15.24, 0.81], [8.03, 15.47, 0.85], [6.74, 12.96, 29.17], [9.32, 12.96, 29.17], [12.04, 17.26, 30.36], [8.03, 17.42, 30.38], [10.08, 18.73, 30.78], [14.0, 18.73, 30.78], [5.95, 0.03, 2.04], [2.08, 0.02, 2.04], [5.3, 2.42, 2.1], [2.74, 2.42, 2.09], [4.02, 9.09, 3.13], [4.04, 6.59, 3.12], [8.03, 6.4, 3.15], [8.03, 8.87, 3.18], [2.1, 3.24, 4.33], [5.94, 3.25, 4.34], [10.08, 5.7, 4.33], [5.99, 5.71, 4.34], [8.03, 2.44, 5.4], [4.02, 9.82, 5.46], [8.03, 9.75, 5.47], [4.02, 2.39, 5.59], [6.01, 8.99, 6.62], [10.05, 8.97, 6.6], [10.06, 6.52, 6.65], [6.02, 6.53, 6.67], [8.04, 3.25, 7.76], [8.04, 5.7, 7.8], [4.03, 3.21, 7.88], [4.04, 5.66, 7.87], [6.0, 9.81, 8.91], [10.05, 9.79, 8.89], [6.06, 2.44, 9.01], [1.98, 2.43, 8.98], [8.02, 8.96, 9.98], [4.02, 8.91, 10.03], [8.04, 6.51, 10.11], [4.06, 6.48, 10.22], [1.96, 3.25, 11.32], [6.04, 3.23, 11.36], [6.1, 5.72, 11.44], [9.97, 5.75, 11.44], [3.99, -0.11, 12.24], [4.03, 9.69, 12.3], [3.97, 2.37, 12.42], [8.02, 2.32, 12.47], [9.92, 9.1, 13.49], [6.1, 9.1, 13.49], [9.32, 6.7, 13.7], [6.74, 6.7, 13.69], [4.01, 2.41, 14.88], [8.02, 2.25, 14.91], [2.02, 1.05, 15.39], [5.97, 0.93, 15.32], [6.1, 5.73, 15.9], [9.9, 5.71, 15.92], [4.0, 4.44, 16.32], [7.99, 4.2, 16.36], [6.08, 9.82, 17.55], [9.94, 9.82, 17.56], [6.72, 7.42, 17.61], [9.29, 7.42, 17.62], [8.02, 0.76, 18.65], [8.0, 3.26, 18.65], [4.0, 3.47, 18.67], [4.0, 1.0, 18.72], [9.93, 6.6, 19.86], [6.1, 6.6, 19.86], [1.93, 4.14, 19.85], [6.04, 4.14, 19.87], [4.01, 7.41, 20.92], [8.02, 0.03, 20.97], [4.0, 0.1, 21.01], [8.02, 7.45, 21.13], [6.03, 0.86, 22.14], [1.97, 0.86, 22.13], [1.96, 3.32, 22.18], [6.03, 3.32, 22.2], [4.0, 6.59, 23.28], [4.0, 4.15, 23.29], [8.02, 6.62, 23.42], [8.01, 4.17, 23.43], [6.04, 0.03, 24.42], [1.98, 0.03, 24.42], [5.98, 7.39, 24.52], [10.05, 7.4, 24.53], [4.0, 0.88, 25.47], [8.02, 0.92, 25.53], [4.0, 3.32, 25.6], [8.02, 3.35, 25.78], [10.07, 6.55, 26.86], [5.97, 6.55, 26.86], [5.93, 4.08, 26.93], [2.08, 4.08, 26.93], [8.02, 9.78, 27.68], [8.02, 0.15, 27.8], [8.02, 7.36, 27.9], [4.01, 7.52, 27.96], [2.08, 0.74, 28.97], [5.93, 0.74, 28.96], [9.96, 9.86, 2.04], [6.1, 9.86, 2.04], [9.31, 12.25, 2.09], [6.75, 12.25, 2.09], [8.03, 18.91, 3.12], [8.03, 16.42, 3.13], [12.05, 16.23, 3.15], [12.05, 18.7, 3.18], [6.11, 13.08, 4.33], [9.95, 13.07, 4.33], [14.12, 15.54, 4.3], [10.0, 15.53, 4.33], [12.05, 12.25, 5.37], [8.03, 19.63, 5.44], [12.05, 19.58, 5.47], [8.03, 12.22, 5.59], [10.02, 18.81, 6.6], [14.07, 18.82, 6.62], [14.13, 16.36, 6.6], [10.02, 16.35, 6.65], [12.05, 13.05, 7.72], [12.11, 15.5, 7.64], [8.02, 13.04, 7.88], [8.02, 15.5, 7.85], [10.02, 19.63, 8.9], [14.08, 19.64, 8.92], [10.07, 12.25, 8.97], [5.99, 12.28, 9.01], [12.04, 18.76, 9.96], [8.03, 18.76, 10.01], [12.17, 16.32, 9.9], [8.0, 16.32, 10.2], [5.96, 13.12, 11.35], [10.07, 13.08, 11.3], [10.19, 15.53, 11.04], [14.04, 15.55, 11.35], [8.02, 9.91, 12.2], [7.96, 19.55, 12.28], [8.02, 12.34, 12.43], [12.03, 12.17, 12.44], [14.0, 18.91, 13.5], [9.93, 18.98, 13.63], [13.48, 16.49, 13.64], [10.98, 16.43, 13.14], [8.02, 12.27, 14.9], [11.98, 12.12, 14.89], [6.06, 10.78, 15.31], [9.96, 10.78, 15.32], [9.98, 15.67, 16.23], [13.9, 15.54, 15.93], [7.94, 14.23, 16.44], [11.94, 14.11, 16.3], [10.08, 19.7, 17.61], [13.96, 19.66, 17.57], [10.76, 17.33, 17.8], [13.31, 17.27, 17.64], [12.0, 10.63, 18.66], [11.98, 13.14, 18.62], [7.98, 13.24, 18.74], [8.01, 10.78, 18.72], [13.95, 16.43, 19.88], [10.11, 16.45, 19.98], [5.93, 13.97, 19.9], [10.04, 13.99, 19.89], [7.99, 17.26, 20.95], [12.02, 9.88, 20.97], [8.01, 9.91, 21.01], [12.06, 17.29, 21.18], [10.03, 10.7, 22.14], [5.99, 10.69, 22.13], [5.97, 13.15, 22.22], [10.04, 13.15, 22.21], [8.01, 16.43, 23.29], [8.01, 13.98, 23.3], [12.05, 16.46, 23.45], [12.03, 14.01, 23.42], [10.04, 9.86, 24.43], [5.99, 9.86, 24.42], [9.99, 17.23, 24.53], [14.09, 17.23, 24.54], [8.02, 10.71, 25.47], [12.03, 10.76, 25.53], [8.02, 13.15, 25.6], [12.04, 13.18, 25.77], [14.1, 16.38, 26.87], [9.98, 16.38, 26.86], [9.95, 13.92, 26.93], [6.09, 13.92, 26.93], [12.04, 19.61, 27.68], [12.04, 9.99, 27.8], [12.04, 17.19, 27.9], [8.02, 17.36, 27.95], [6.1, 10.57, 28.97], [9.95, 10.57, 28.96], [9.11, 16.8, 14.36]], "top_of_the_easiest_route_A": [[2.11, 4.13, 0.4], [5.92, 4.13, 0.4], [8.03, 5.41, 0.81], [4.01, 5.64, 0.85], [2.73, 3.13, 29.17], [5.3, 3.13, 29.17], [8.03, 7.43, 30.36], [4.01, 7.59, 30.38], [6.07, 8.9, 30.78], [9.99, 8.9, 30.78], [6.13, 13.96, 0.4], [9.93, 13.96, 0.4], [12.04, 15.24, 0.81], [8.03, 15.47, 0.85], [6.74, 12.96, 29.17], [9.32, 12.96, 29.17], [12.04, 17.26, 30.36], [8.03, 17.42, 30.38], [10.08, 18.73, 30.78], [14.0, 18.73, 30.78], [5.94, 0.02, 2.04], [2.07, 0.02, 2.04], [5.29, 2.42, 2.09], [2.72, 2.41, 2.08], [4.01, 9.08, 3.12], [4.0, 6.58, 3.13], [8.02, 6.39, 3.15], [8.02, 8.87, 3.18], [2.07, 3.22, 4.31], [5.92, 3.24, 4.33], [10.08, 5.7, 4.33], [5.97, 5.7, 4.34], [8.02, 2.43, 5.37], [4.0, 9.8, 5.44], [8.02, 9.75, 5.48], [3.99, 2.37, 5.57], [5.99, 8.98, 6.61], [10.04, 8.98, 6.62], [10.07, 6.52, 6.65], [5.98, 6.52, 6.66], [8.02, 3.23, 7.72], [8.04, 5.69, 7.73], [3.99, 3.19, 7.85], [3.98, 5.64, 7.83], [5.98, 9.82, 8.9], [10.04, 9.8, 8.92], [6.04, 2.31, 8.85], [1.96, 2.44, 9.0], [7.99, 8.97, 9.98], [4.0, 8.91, 10.01], [8.06, 6.52, 10.03], [3.92, 6.48, 10.16], [1.95, 3.28, 11.34], [6.03, 3.12, 11.13], [6.02, 5.56, 11.04], [9.93, 5.75, 11.43], [4.0, 0.06, 12.18], [3.96, 9.69, 12.29], [4.01, 2.48, 12.37], [7.98, 2.33, 12.43], [9.96, 9.15, 13.49], [6.06, 9.34, 13.5], [9.44, 6.72, 13.77], [6.9, 7.26, 14.38], [4.04, 2.45, 14.85], [7.98, 2.32, 14.89], [2.07, 0.98, 15.3], [5.97, 0.96, 15.31], [6.16, 5.76, 16.24], [9.96, 5.72, 16.0], [4.01, 4.46, 16.32], [8.05, 4.22, 16.4], [6.09, 9.89, 17.56], [9.97, 9.85, 17.56], [6.75, 7.51, 17.84], [9.31, 7.46, 17.67], [8.03, 0.78, 18.66], [8.05, 3.27, 18.69], [4.03, 3.47, 18.68], [4.03, 1.0, 18.7], [9.96, 6.61, 19.89], [6.11, 6.63, 20.01], [1.98, 4.15, 19.87], [6.08, 4.17, 19.88], [4.0, 7.43, 20.98], [8.03, 0.05, 20.98], [4.02, 0.11, 21.0], [8.07, 7.47, 21.19], [6.04, 0.87, 22.14], [2.0, 0.87, 22.13], [1.99, 3.33, 22.2], [6.05, 3.33, 22.21], [4.01, 6.6, 23.31], [4.02, 4.16, 23.31], [8.05, 6.63, 23.46], [8.04, 4.18, 23.42], [6.04, 0.04, 24.43], [1.99, 0.04, 24.42], [5.99, 7.4, 24.54], [10.09, 7.4, 24.54], [4.02, 0.88, 25.48], [8.03, 0.93, 25.53], [4.02, 3.32, 25.61], [8.03, 3.36, 25.78], [10.09, 6.55, 26.87], [5.98, 6.55, 26.86], [5.95, 4.09, 26.93], [2.09, 4.09, 26.93], [8.03, 9.78, 27.68], [8.03, 0.16, 27.8], [8.03, 7.36, 27.9], [4.01, 7.53, 27.95], [2.09, 0.74, 28.97], [5.94, 0.74, 28.97], [9.96, 9.86, 2.04], [6.09, 9.86, 2.04], [9.31, 12.25, 2.1], [6.75, 12.25, 2.09], [8.02, 18.92, 3.13], [8.03, 16.42, 3.13], [12.02, 16.22, 3.14], [12.03, 18.7, 3.18], [6.1, 13.07, 4.33], [9.93, 13.08, 4.34], [14.07, 15.51, 4.31], [9.98, 15.53, 4.35], [12.03, 12.26, 5.39], [8.02, 19.64, 5.45], [12.03, 19.57, 5.47], [8.02, 12.22, 5.6], [10.0, 18.81, 6.61], [14.06, 18.75, 6.56], [14.04, 16.31, 6.62], [9.99, 16.35, 6.68], [12.02, 13.07, 7.75], [12.02, 15.52, 7.78], [8.02, 13.05, 7.9], [8.01, 15.5, 7.9], [10.0, 19.64, 8.91], [14.05, 19.55, 8.84], [10.05, 12.27, 9.01], [5.97, 12.28, 9.01], [12.03, 18.79, 9.97], [8.02, 18.76, 10.03], [12.02, 16.35, 10.09], [8.01, 16.32, 10.27], [5.96, 13.11, 11.36], [10.08, 13.13, 11.35], [10.1, 15.6, 11.44], [13.94, 15.58, 11.43], [8.03, 9.92, 12.19], [8.04, 19.53, 12.3], [8.03, 12.35, 12.42], [12.03, 12.16, 12.47], [13.94, 18.94, 13.49], [10.12, 18.94, 13.49], [13.33, 16.55, 13.69], [10.75, 16.55, 13.69], [8.04, 12.31, 14.9], [12.05, 12.1, 14.91], [6.05, 10.93, 15.34], [9.98, 10.82, 15.33], [10.17, 15.58, 15.92], [13.95, 15.58, 15.91], [8.07, 14.3, 16.36], [12.06, 14.05, 16.36], [10.13, 19.68, 17.54], [13.99, 19.68, 17.56], [10.78, 17.29, 17.62], [13.34, 17.28, 17.62], [12.06, 10.61, 18.64], [12.06, 13.11, 18.65], [8.06, 13.31, 18.69], [8.04, 10.84, 18.72], [13.98, 16.44, 19.86], [10.14, 16.45, 19.86], [6.0, 13.98, 19.89], [10.1, 13.99, 19.88], [8.05, 17.25, 20.92], [12.06, 9.88, 20.96], [8.04, 9.94, 21.01], [12.05, 17.3, 21.12], [10.07, 10.7, 22.13], [6.01, 10.7, 22.14], [6.01, 13.16, 22.21], [10.08, 13.16, 22.2], [8.04, 16.43, 23.28], [8.04, 13.99, 23.3], [12.05, 16.47, 23.41], [12.05, 14.02, 23.42], [10.07, 9.87, 24.42], [6.01, 9.87, 24.42], [10.01, 17.24, 24.52], [14.08, 17.24, 24.54], [8.04, 10.71, 25.47], [12.05, 10.76, 25.53], [8.04, 13.16, 25.6], [12.05, 13.19, 25.77], [14.09, 16.38, 26.87], [9.99, 16.39, 26.86], [9.96, 13.92, 26.93], [6.1, 13.92, 26.93], [12.04, 19.62, 27.69], [12.04, 9.99, 27.8], [12.04, 17.2, 27.91], [8.04, 17.36, 27.96], [6.1, 10.57, 28.96], [9.96, 10.57, 28.97], [6.8, 5.43, 13.16]]}, "run_times": ["search for forms and paths on the learned potential PET-MAD (209 atoms): 6,192 s on 16 vCPUs (AMD EPYC 9755).", "r²SCAN relaxations of forms, paths and saddles in the DFT code, 68 runs (209 atoms): 23 to 368 s each on one H100.", "search for forms and paths on the learned potential PET-MAD, 21 runs (209 to 217 atoms): 3 to 7,614 s each on 8 vCPUs (AMD EPYC 9755).", "r²SCAN single point, with a search for lower electronic states, in the DFT code, 13 runs (208 to 217 atoms): 20 to 47 s each on one H100.", "HSE06 stresses of the perfect crystal, for its lattice, in the DFT code (2 atoms): 14 s on 16 vCPUs (AMD EPYC).", "HSE06 single point, with a search for lower electronic states, in the DFT code, 9 runs (208 to 217 atoms): 62 to 92 s each on one H100.", "r²SCAN electronic permittivity of the perfect crystal (2 atoms): 6 s on 16 vCPUs (AMD EPYC).", "DD-PBE0 stresses of the perfect crystal, for its lattice, in the DFT code (2 atoms): 16 s on 16 vCPUs (AMD EPYC).", "DD-PBE0 single point, with a search for lower electronic states, in the DFT code, 9 runs (208 to 217 atoms): 65 to 125 s each on one H100.", "PBEsol stresses of the perfect crystal, for its lattice, in the DFT code (2 atoms): 4 s on 16 vCPUs (AMD EPYC).", "PBEsol single point, with a search for lower electronic states, in the DFT code, 8 runs (208 to 217 atoms): 17 to 34 s each on one H100.", "r²SCAN band edges of the perfect crystal (2 atoms): 3 s on 16 vCPUs (AMD EPYC).", "HSE06 band edges of the perfect crystal (2 atoms): 5 s on 16 vCPUs (AMD EPYC).", "DD-PBE0 band edges of the perfect crystal (2 atoms): 6 s on 16 vCPUs (AMD EPYC).", "PBEsol band edges of the perfect crystal (2 atoms): 4 s on 16 vCPUs (AMD EPYC).", "r²SCAN relaxations of forms, paths and saddles in the DFT code, 45 runs (217 atoms): 211 to 12,817 s each on 16 vCPUs (AMD EPYC 9755, Intel Xeon 6975P-C, Intel Xeon Platinum 8375C).", "r²SCAN single point, with a search for lower electronic states, in the DFT code (216 atoms): 516 s on 32 vCPUs (Intel Xeon).", "PBEsol single point, with a search for lower electronic states, in the DFT code (216 atoms): 1,852 s on 16 vCPUs (Intel Xeon)."]}